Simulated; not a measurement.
{"property": "migration barrier of a dopant or an impurity", "host": "ZrN", "host_structure": "rock-salt", "guest": "Sn", "defect": "Sn on a site of Zr, paired with a vacancy of Zr", "definition": "The highest point of the lowest path that was found on which the guest can travel without end in at least one direction, counted from the defect's lowest form (a form is a relaxed local minimum). As for diffusion in equilibrium, the path needn't pass through that form, though a guest that starts there has to get out of it first. Only paths on which the vacancy stays within 4.6 Å of the guest's site count, so the path has any way that the vacancy needs round the guest as well as their exchange. At most one host atom may be on a site of another element, and it has to stay near the guest. It leaves out the energy to form the vacancy.", "method": "Plane-wave PAW DFT in our DFT code, on the host's r²SCAN lattice, with the supercell fixed and all atoms free. Forms were relaxed from many starts and joined by climbing-image elastic bands, in r²SCAN at 420 eV, in 128 sites with 2×2×2 k-points. In all it took 9 relaxations and 9 bands in r²SCAN. r²SCAN's barrier is from single points on the deciding structures, at 520 eV with 4×4×4 k-points. It has no spin polarisation. There is no zero-point, thermal, spin–orbit or added dispersion term.", "known_errors": "r²SCAN missed 10 measured activation energies of solutes in Cu and Al by 0.23 eV on average (at worst 0.56 too low). No other host was checked. The search can miss a lower form or path. A second one, with other random starts and twice the effort, moved 3 of 97 barriers by over 0.1 eV. VASP, on the same structures, came within 0.02 eV of 18 r²SCAN barriers of closed-shell defects in hosts with a gap, on average, and 0.11 at worst.", "migration_barrier_eV": {"r2SCAN": 3.81}, "r2SCAN_barrier_is_for_travel": "in all three dimensions", "highest_hop_in_which_the_guest_moves": {"top_over_the_lowest_form_eV": {"r2SCAN": 1.56}, "top_over_its_own_lower_end_in_r2SCAN_as_relaxed_eV": 1.52}, "directions": {"about": "These are r²SCAN's as relaxed, and those by extent count from form A. Directions and planes are in the conventional cell, and stand for their equivalents, which together may span more dimensions than one path does. All but the lowest had a lighter search, and so are upper bounds.", "r2SCAN_barriers_by_extent_of_travel_eV": {"in all three dimensions": 3.87}}, "path": {"about": "Structures and energies here are r²SCAN's as relaxed, before the final single points, and energies count from form A. A letter stands for all of a form's copies by symmetry, and a hop may be taken either way. Up to five of the lowest forms are listed, with those on the path. Other atoms than those named may lie well off their sites.", "forms": {"A": {"r2SCAN_energy_eV": 0.0, "is": "Sn on a site of Zr, with a site of Zr empty 4.6 Å from its own. Nearest to the guest are 6 N at 2.16 to 2.26 Å."}, "B": {"r2SCAN_energy_eV": 0.1, "is": "Sn on a site of Zr, with a site of Zr empty 3.2 Å from its own. Nearest to the guest are 6 N at 2.19 to 2.35 Å."}, "C": {"r2SCAN_energy_eV": 4.19, "is": "Sn between the sites, which leaves two sites empty, 2.3 Å apart, and a host atom on another element's site. Nearest to the guest are 2 N at 2.09 to 2.20 Å."}}, "hops": [{"hop": 1, "between": ["B", "B"], "largest_moves": "Zr by 3.2 Å", "r2SCAN_energies_along_it_eV": [0.1, 0.68, 1.96, 3.42, 3.87, 3.63, 3.03, 1.23, 0.47, 0.1], "is_the_highest": true}, {"hop": 2, "between": ["B", "B"], "largest_moves": "Sn by 2.9 Å", "r2SCAN_energies_along_it_eV": [0.1, 0.36, 0.84, 1.38, 1.62, 1.37, 0.83, 0.35, 0.11]}], "a_sequence_of_hops_that_repeats": [1, 2], "at_the_highest_saddle": "Nearest to the guest are 3 N at 2.11 to 2.20 Å, 2 N at 2.58 Å and 1 Zr at 2.62 Å.", "r2SCAN_top_of_the_lowest_path_found_that_passes_through_A_as_relaxed_eV": 4.47}, "r2SCAN_as_relaxed_by_sites_in_the_supercell_eV": {"128": 3.87}, "structures": {"about": "The cells are the host's r²SCAN ones. The atoms are those within 4.5 Å of the guest, in Å from it, as r²SCAN relaxed them. The saddle needn't lie beside the lowest form.", "space_group": "Fm-3m (225)", "conventional_cell_ang": [[4.586, 0.0, 0.0], [0.0, 4.586, 0.0], [0.0, 0.0, 4.586]], "supercell_ang": [[0.0, 9.172, 9.172], [9.172, 0.0, 9.172], [9.172, 9.172, 0.0]], "lowest_form": ["Sn 0.00 0.00 0.00", "N 0.00 0.00 2.16", "N 0.00 0.00 -2.23", "N -2.26 0.00 -0.01", "N 0.00 -2.26 -0.01", "N 0.00 2.26 0.00", "N 2.26 0.00 0.00", "Zr 2.31 -2.31 -0.01", "Zr -2.31 2.31 -0.01", "Zr -2.31 -2.31 0.00", "Zr 2.31 2.31 0.00", "Zr 0.00 -2.27 2.36", "Zr 0.00 2.32 -2.31", "Zr 2.32 0.00 -2.31", "Zr -2.27 0.00 2.36", "Zr 2.27 0.00 2.36", "Zr 0.00 2.27 2.36", "Zr -2.33 0.00 -2.32", "Zr 0.00 -2.33 -2.32", "N -2.29 -2.29 2.29", "N -2.29 2.29 2.29", "N 2.29 -2.29 2.29", "N 2.29 2.29 2.30", "N -2.29 -2.29 -2.29", "N 2.29 2.29 -2.29", "N -2.30 2.29 -2.29", "N 2.29 -2.30 -2.29"], "highest_saddle": ["Sn 0.00 0.00 0.00", "N 0.20 -2.09 0.20", "N 0.17 0.22 -2.18", "N -2.18 0.22 0.17", "N 2.55 0.24 0.31", "N 0.31 0.24 2.55", "Zr 1.22 1.98 1.22", "N -0.04 2.83 -0.04", "Zr -2.17 -2.12 0.19", "Zr 0.19 -2.12 -2.17", "Zr -2.16 0.24 -2.16", "Zr -2.05 0.29 2.50", "Zr 2.50 0.29 -2.05", "Zr 2.53 -2.08 0.20", "Zr 0.20 -2.08 2.53", "Zr -2.16 2.57 0.22", "Zr 0.22 2.57 -2.16", "N -2.10 -2.07 -2.10", "Zr 2.62 0.07 2.62", "N -2.09 -2.03 2.48", "N 2.48 -2.03 -2.09", "N -2.11 2.54 -2.11", "N 2.49 -2.11 2.49", "N 2.48 2.53 -2.16", "N -2.16 2.53 2.48", "Zr 0.19 -4.37 0.19", "Zr 0.20 0.23 -4.43", "Zr -4.43 0.23 0.20"]}, "warnings_in_any_run_including_those_set_aside": {"cutoff_below_recommended": "The cutoff of 420 eV is below the recommended 500 eV.", "neb_end_point": "The last end point has a residual force of 0.0973 eV/Å, so the barrier from this end point is underestimated."}, "run_times": ["a stretch of the search, which is many r²SCAN relaxations and elastic bands, in our DFT code, 3 runs (127 atoms): 963 to 6,229 s each on 16 vCPUs (AMD EPYC).", "r²SCAN single point, at the higher cutoff and on the finer mesh, in our DFT code, 4 runs (127 atoms): 352 to 462 s each on 16 vCPUs (AMD EPYC)."]}